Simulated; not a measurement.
{"formula": "CuC4N10H10Br2", "space_group": "P-1", "property": "band gap and magnetic moments under pressure", "method": {"name": "r²SCAN+rVV10, from cells of slightly less and more volume with the shape and atoms relaxed, at 0 K", "program": "dft", "known_error": "In our tests of r²SCAN on nine mostly stiff crystals without moments, the gap's dE/d ln V was on average 1.0 eV from the measured one and its dE/dP 7 meV per GPa, though a soft crystal's error per GPa can be many times that, and those tests say nothing of a magnet's slopes."}, "notes": ["Its molecules, chains or layers are only weakly bound to one another, so the modulus, and any slope per GPa, is rough.", "The remaining notes are on the crystal's structure and ground state.", "r²SCAN binds monovalent Cu in halides too weakly against divalent Cu and the metal, by 0.3 to 0.5 eV for each Cu atom in our tests against measurement. So it makes the real CuCl, CuBr and CuI unstable, and halides with less Cu too stable.", "Without a U, the gap in r²SCAN+rVV10 of a compound with moments on an open d shell can be several times too narrow.", "r²SCAN+rVV10 can choose the wrong magnetic order, or give one to a crystal that really has none."], "caution": "Some of these results are doubtful; see the notes after them.", "structure": {"cell": {"a": 5.136, "b": 6.376, "c": 9.022, "alpha": 99.41, "beta": 102.87, "gamma": 90.81}, "sites": [["Cu", "1a", 0, 0, 0], ["C", "2i", 0.3174, 0.7432, 0.53], ["C", "2i", 0.4702, 0.7917, 0.1806], ["N", "2i", 0.1582, 0.8883, 0.299], ["N", "2i", 0.2355, 0.8898, 0.1686], ["N", "2i", 0.3438, 0.7942, 0.3831], ["N", "2i", 0.3868, 0.2327, 0.9308], ["N", "2i", 0.4562, 0.2695, 0.6823], ["H", "2i", 0.2378, 0.5793, 0.5122], ["H", "2i", 0.18, 0.8513, 0.5742], ["H", "2i", 0.2525, 0.3484, 0.918], ["H", "2i", 0.5144, 0.7587, 0.6081], ["H", "2i", 0.4928, 0.7444, 0.9611], ["Br", "2i", 0.0124, 0.6622, 0.8225]], "relaxed_in": "r²SCAN+rVV10", "starting_structure": "a measured one from the Crystallography Open Database"}, "values": {"gap_slope_with_pressure_meV_per_GPa": 6.6, "gap_slope_with_log_volume_eV": -0.12, "least_direct_gap_slope_with_log_volume_eV": 1.74, "log_moment_slope_with_log_volume": null, "hydrostatic_bulk_modulus_GPa": 17.8}, "ground_state": {"method": "r²SCAN+rVV10", "program": "dft", "energy_above_hull_meV_per_atom": 252, "band_gap_eV": 1.34, "magnetic_order": "ferromagnetic", "kind_of_order_is_decided_in_this_method": false}, "notes_on_the_results": {"notes": ["With 2% less and more volume (steps of 0.02 in ln V), and the shape and atoms relaxed, in the same magnetic order, the pressure changes by +0.38 and −0.33 GPa, which is a bulk modulus of 17.8 GPa. Each 1% of volume changes a by 0.40%, b by 0.38% and c by 0.20%, and the angles too.", "The r²SCAN+rVV10 gap changes by +2 meV when squeezed and by −2 meV when stretched, so dE/d ln V is −0.12 eV and dE/dP is 6.6 meV per GPa.", "The least direct gap changes by −36 meV when squeezed and by +34 meV when stretched, so its dE/d ln V is 1.74 eV and its dE/dP is −97.7 meV per GPa.", "The moments are too weak for a slope, at 0.043 μB per atom. From the squeezed cell to the stretched one, the integral of the spin density's size is 0.042, 0.043 and 0.043 μB per atom.", "A slope of under 1 eV in the volume is within the method's error, so even its sign is unsure.", "The remaining notes are on the crystal's structure and ground state.", "The magnetic order is undecided, since the lowest states are too close to rank with confidence.", "The gap depends on the order: in r²SCAN+rVV10 and on the same k-points, another state, with opposed spins and no net moment, has a gap that is 0.08 eV wider."]}, "run_times": {"this_property": ["r²SCAN+rVV10 relaxation in a fixed cell, 11 runs (27 atoms, 140 k-points, spin-polarised): from 34 s (1 step) to 2.2 min (8 steps) on 16 vCPUs, summing to 17 min.", "r²SCAN+rVV10 single point with band energies, 3 runs (27 atoms, 140 k-points, bands at 85 k-points, spin-polarised): 15 to 77 s each on 16 vCPUs, summing to 2.0 min.", "Together these used 5.0 vCPU-hours."]}}